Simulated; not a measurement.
{"formula": "C10H10CdCl2N2S2", "space_group": "Fdd2", "property": "electric field gradients and quadrupole couplings", "method": {"name": "r²SCAN+rVV10", "program": "dft", "known_error": "In our tests on 74 crystals, 83 quadrupole couplings of various elements lay typically 10% from the measured ones, and within 25% four times in five, though small ones can be far off."}, "notes": ["The gradients are for atoms at rest. Vzz is the tensor's principal value of largest size. A coupling is the size of eQVzz/h, for the isotope's tabulated quadrupole moment Q (Stone, IAEA, INDC(NDS)-0833, 2021). A site's number counts its element's sites in the structure's order.", "Our tests had no ²H, and no ¹⁴N in a molecule. Where water or a CH₃, NH₃ or NH₄ group turns, a measured coupling is an average, and can be far smaller.", "The remaining notes are on the crystal's structure and ground state.", "In a crystal of molecules, the gap in r²SCAN+rVV10 was typically 35 to 45% narrower than by G₀W₀ in our tests."], "caution": "Some of these results are doubtful; see the notes after them.", "structure": {"cell": {"a": 12.744, "b": 27.318, "c": 7.881}, "sites": [["N", "16b", 0.0509, 0.1433, 0], ["H", "16b", 0.0017, 0.334, 0.5606], ["H", "16b", -0.0195, 0.4019, 0.0184], ["H", "16b", -0.0012, 0.3105, 0.0405], ["H", "16b", 0.1051, 0.0247, 0.9499], ["H", "16b", 0.1305, 0.2037, 0.9104], ["Cd", "8a", 0, 0, 0.2745], ["C", "16b", 0.0374, 0.0941, 0.0164], ["C", "16b", 0.0452, 0.3853, 0.0863], ["C", "16b", 0.0553, 0.3345, 0.1], ["C", "16b", 0.1126, 0.0641, 0.9391], ["C", "16b", 0.1307, 0.164, 0.914], ["S", "16b", 0.0719, 0.4257, 0.6239], ["Cl", "16b", 0.0927, 0.2764, 0.6894]], "relaxed_in": "r²SCAN+rVV10", "starting_structure": "a measured one from the Crystallography Open Database"}, "values": {"sites": {"N": {"Vzz_1e21_V_per_m2": -2.8, "asymmetry": 0.95, "isotope": "14N", "quadrupole_coupling_size_MHz": 1.39, "highest_NQR_line_MHz": 1.37}, "H1": {"Vzz_1e21_V_per_m2": 2.79, "asymmetry": 0.16, "isotope": "2H", "quadrupole_coupling_size_MHz": 0.193, "highest_NQR_line_MHz": 0.152}, "H2": {"Vzz_1e21_V_per_m2": 2.79, "asymmetry": 0.07, "isotope": "2H", "quadrupole_coupling_size_MHz": 0.193, "highest_NQR_line_MHz": 0.148}, "H3": {"Vzz_1e21_V_per_m2": 2.85, "asymmetry": 0.04, "isotope": "2H", "quadrupole_coupling_size_MHz": 0.197, "highest_NQR_line_MHz": 0.15}, "H4": {"Vzz_1e21_V_per_m2": 2.81, "asymmetry": 0.07, "isotope": "2H", "quadrupole_coupling_size_MHz": 0.194, "highest_NQR_line_MHz": 0.149}, "H5": {"Vzz_1e21_V_per_m2": 2.74, "asymmetry": 0.09, "isotope": "2H", "quadrupole_coupling_size_MHz": 0.189, "highest_NQR_line_MHz": 0.146}, "Cd": {"Vzz_1e21_V_per_m2": -5.65, "asymmetry": 0.66}, "C1": {"Vzz_1e21_V_per_m2": -2.67, "asymmetry": 0.72}, "C2": {"Vzz_1e21_V_per_m2": 2.87, "asymmetry": 0.24}, "C3": {"Vzz_1e21_V_per_m2": 4.42, "asymmetry": 0.07}, "C4": {"Vzz_1e21_V_per_m2": 2.48, "asymmetry": 0.41}, "C5": {"Vzz_1e21_V_per_m2": -3.47, "asymmetry": 0.68}, "S": {"Vzz_1e21_V_per_m2": 19.7, "asymmetry": 0.53, "isotope": "33S", "quadrupole_coupling_size_MHz": 33.0, "highest_NQR_line_MHz": 17.3}, "Cl": {"Vzz_1e21_V_per_m2": 9.34, "asymmetry": 0.38, "Vzz_axis": "at 62° to the line to its nearest atom, an H", "isotope": "35Cl", "quadrupole_coupling_size_MHz": 18.4, "highest_NQR_line_MHz": 9.45}}}, "ground_state": {"method": "r²SCAN+rVV10", "program": "dft", "energy_above_hull_meV_per_atom": 205, "magnetic_order": "none"}, "notes_on_the_results": {"notes": ["By Löwdin's projections, Cl's p orbital along the axis of Vzz holds 1.82 electrons, and the two across it 1.94 each on average. These counts move charge from anions to cations, so they compare only between sites with like neighbours, and to about 0.03 electron. In our tests an imbalance of under 0.2 electron followed the gradient poorly.", "Where the asymmetry is near 1, Vzz's sign and axis say little."]}, "run_times": {"this_property": ["r²SCAN+rVV10 single point with electric field gradients (54 atoms, 75 k-points): 36 s on 16 vCPUs (Intel Xeon).", "r²SCAN+rVV10 single point (54 atoms, 75 k-points): 43 s on 16 vCPUs (Intel Xeon).", "Together these used 21 vCPU-minutes."]}}